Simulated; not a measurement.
{"formula": "LaFeC2", "space_group": "P4_1", "property": "electric field gradients and quadrupole couplings", "method": {"name": "r²SCAN", "program": "dft", "known_error": "In our tests on 74 crystals, none a known magnet or with a U, 83 quadrupole couplings lay typically 10% from the measured ones, but small ones can be far off, and in four salts with nearly degenerate d orbitals Fe's Mössbauer splittings were mostly 1.6 to 3 times too large."}, "notes": ["The gradients are for atoms at rest. Vzz is the tensor's principal value of largest size. A coupling is the size of eQVzz/h, for the isotope's tabulated quadrupole moment Q (Stone, IAEA, INDC(NDS)-0833, 2021). A site's number counts its element's sites in the structure's order.", "The gradients are those of the magnetic state, whose order, uneven filling of the orbitals or slight distortion can give a site a gradient or an asymmetry that the structure's symmetry forbids. Where it makes a site's atoms differ, the largest is given. An NQR line leaves out the hyperfine field of that order, which would split it.", "The remaining notes are on the crystal's structure and ground state.", "r²SCAN puts the magnetic metals Cr, Fe and Co too low in energy beside many of their compounds, so one that has been made can seem unstable, most of all where that element is among its competing phases.", "r²SCAN can give a metal moments that are too large, or that the real one lacks, and can choose the wrong order."], "caution": "Some of these results are doubtful; see the notes after them.", "structure": {"cell": {"a": 3.896, "c": 14.724}, "sites": [["La", "4a", 0.149, 0.1551, 0], ["Fe", "4a", 0.3494, 0.3776, 0.3975], ["C", "4a", 0.1347, 0.3493, 0.6087], ["C", "4a", 0.3454, 0.3576, 0.5321]], "relaxed_in": "r²SCAN", "starting_structure": "a calculated one from the Alexandria database"}, "values": {"sites": {"La": {"Vzz_1e21_V_per_m2": 3.76, "asymmetry": 0.87, "Vzz_axis": "at 55° to its shortest bond (to C)", "isotope": "139La", "quadrupole_coupling_size_MHz": 18.7, "highest_NQR_line_MHz": 3.69}, "Fe": {"Vzz_1e21_V_per_m2": 8.75, "asymmetry": 0.73}, "C1": {"Vzz_1e21_V_per_m2": 2.24, "asymmetry": 0.97}, "C2": {"Vzz_1e21_V_per_m2": 2.71, "asymmetry": 0.83}}}, "ground_state": {"method": "r²SCAN", "program": "dft", "energy_above_hull_meV_per_atom": 42, "magnetic_order": "antiferromagnetic"}, "notes_on_the_results": {"notes": ["At Fe, C1 and C2, a coarser mesh of k-points may change the gradient by up to a quarter, or by 0.04 × 10²¹ V/m² where it is small.", "Where the asymmetry is near 1, Vzz's sign and axis say little.", "The remaining notes are on the crystal's structure and ground state.", "Another structure of this formula, one built by analogy in space group Amm2, lies 13 meV per atom below the crystal."]}, "run_times": {"this_property": ["r²SCAN single point with electric field gradients, 2 runs (16 atoms, spin-polarised): 2.9 min (768 k-points) and 3.3 min (392 k-points) on 16 vCPUs (AMD EPYC)."]}}